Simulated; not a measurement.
{"formula": "BaAu5Ge2", "space_group": "Immm", "property": "optical response and colour of a metal", "method": {"name": "r²SCAN", "program": "dft", "known_error": "In our tests on 21 metals, its reflectance near 633 nm missed the measured one by 4 percentage points in the median, but by 19 to 28 in copper, TiN and AuAl₂, and in an earlier test by 38 in VN."}, "notes": ["The spectrum is that of independent particles, without local fields or spin–orbit coupling. The free electrons' damping isn't calculated, but taken as 0.1 eV. The transitions between bands are smeared by 0.1 eV, and their lifetimes, which would smooth peaks and dips, are left out.", "A reflectance is a flat surface's at normal incidence, and the colour is that of its mirror reflection in daylight. They and ε are means over polarisations. The film is free-standing and has that mean ε, and the sunlight is AM1.5G. The sphere is far smaller than the wavelength, and a value for a range is a mean over photon energy.", "r²SCAN puts the filled d bands of Au too high, so any transitions from them begin too low, in a true metal by some tenths of an eV.", "The lowest plasmon is taken as the first energy at which ε₁ rises through zero with an ε₂ under 2, or under 5 if that zero is sharp. The strongest peak of energy loss can lie far higher. Over 8 eV ε₁ often grazes zero, so the plasmon can be many eV wide, and another zero could have counted. Its energy hasn't been tested against measurement."], "caution": "The crystal's structure or ground state is in some doubt; see the notes after the results.", "structure": {"cell": {"a": 4.631, "b": 7.235, "c": 10.234}, "sites": [["Ba", "2a", 0, 0, 0], ["Au", "2d", 0.5, 0, 0.5], ["Au", "8l", 0, 0.1918, 0.357], ["Ge", "4j", 0.5, 0, 0.2543]], "relaxed_in": "r²SCAN", "starting_structure": "a calculated one from the Alexandria database"}, "values": {"unscreened_plasma_energy_of_free_electrons_eV": 4.38, "least_unscreened_plasma_energy_over_polarisations_eV": 3.89, "polarisation_of_plasmon_and_onset": "along b", "lowest_plasmon_eV": 12.2, "interband_onset_eV": null, "reflectance_percent": {"450 nm": 53, "550 nm": 55, "633 nm": 54, "650 nm": 54}, "permittivity_at_633_nm": {"ε1": 0.81, "ε2": 19}, "interband_ε2": {"0.5 eV": 39, "0.75 eV": 34, "1 eV": 22, "1.25 eV": 17, "1.5 eV": 19, "2 eV": 19, "3 eV": 11, "5 eV": 6.9}, "colour_CIELAB": {"L*": 78, "a*": 0, "b*": 1, "C*": 1}, "sunlight_absorbed_by_an_opaque_piece_percent": 43, "daylight_through_a_10_nm_film_percent": 25, "width_of_hyperbolic_range_eV": 0.0, "absorption_of_a_small_sphere_in_water_um2_per_um3": {"400 to 700 nm": 18, "700 to 1350 nm": 6.3}, "mean_interband_ε2_from_800_to_2500_nm": 25}, "ground_state": {"method": "r²SCAN", "program": "dft", "energy_above_hull_meV_per_atom": 48, "magnetic_order": "none"}, "notes_on_the_results": {"notes": ["The free electrons' plasma energy is 4.38 eV (4.3 along a, 4.9 along b and 3.9 along c). The plasmon is given for light polarised along b, where the crystal conducts best. That polarisation's ε₁ first rises through zero at 3.83 eV, but with an ε₂ of 6.5 that is too damped to count as a plasmon. The lowest zero that is sharp, or has little loss, is the plasmon at 12.20 eV.", "For light polarised along b, the ε₂ of the transitions between bands is already over 1 at 0.3 eV, the lowest energy that is looked at, so no onset is given. A clear window, in which it stays under 1 just above the plasmon, is looked for only where the plasmon lies under 5 eV.", "At 633 nm, by axis, ε is 1.9 + 19i along a, −5.2 + 15i along b and 5.8 + 23i along c. Depending on the polarisation, it reflects 51% along a, 57% along b and 53% along c, a contrast of 6 points.", "The absorption of a small sphere of it in water has no strong, clear peak between 0.5 and 5 eV, but rises to 67 μm² per μm³ by 5 eV. The sphere's plasmon needs ε₁ near −3.5 and a small ε₂.", "From 1.12 eV to 2.79 eV, ε₁ is negative for one polarisation and positive for another, and that is the widest of several such stretches. But to count as hyperbolic it has to be larger in size than ε₂ in both, and no such range is 0.05 eV wide. Within that stretch it comes nearest at 1.64 eV, where ε is 9.9 + 20i along a, −8.4 + 19i along b and 5.2 + 19i along c.", "The remaining notes are on the crystal's structure and ground state.", "The crystal lies 48 meV per atom above another structure of this formula, one from the Materials Project in space group Pnma."]}, "run_times": {"this_property": ["r²SCAN single point with independent-particle optics (8 atoms, 360 k-points, 122 bands, k·p interpolation between the k-points): 57 s on 4 vCPUs (AMD EPYC)."]}}